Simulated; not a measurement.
{"formula": "Li2GdYF8", "space_group": "I-4", "property": "orbital make-up of the electronic states", "method": {"name": "r²SCAN, with Löwdin's projections of the states", "program": "our DFT code", "known_error": "In our tests on 61 crystals, our DFT code and VASP agreed within 0.05 eV on a centre and 1 point on a share nine times in ten, but another choice of orbitals often changes a share by 10 to 60% of itself, and typically moves a centre by 0.1 eV, or by 0.3 for an early metal's d and 0.7 for a metal's p."}, "notes": ["Our DFT code projects the states on free atoms' orbitals, made orthogonal by Löwdin's method, and our own script averages over energy, so counts and shares are approximate.", "A shell's centre is the mean energy of the middle 80% of its filled states, over all its element's atoms, and its marks are the means around their 10% and 90% points. Its count includes its share of the bonds, so a formally empty shell has one too.", "What a shell has below the lowest energy that is counted, as in the 2s bands of N, O and F, is left out, so its count can be short.", "r²SCAN puts Gd's filled 4f states about 3 eV too high, and its empty ones too low.", "Energies are from the valence-band top, and states are counted down to −12 eV. A shell may have gaps between its marks, so its centre is a mean and needn't be a level. Weight in a distant band can pull a mark far out, and the centre too.", "The shares of the highest filled and the lowest empty state are means over any states that are degenerate with them. Those within 0.3 eV can differ, since a flatter band nearby can outweigh that state.", "The rest of the states lies in shells that aren't named, such as most elements' outer s, or in no orbital, as between the atoms. Most metals' empty p shells aren't projected on, so their neighbours' counts and shares take in part of that weight.", "The d shells of Gd and Y are wide enough to take in part of the neighbours' states, so their weight in the filled states can be too high.", "These states are calculated without spin–orbit coupling, which would split Gd 4f.", "The remaining notes are on the crystal's structure and ground state.", "The gap of a halide in r²SCAN is typically 25 to 35% too narrow, by our tests.", "r²SCAN can choose the wrong magnetic order, or give one to a crystal that really has none."], "caution": "The crystal's structure or ground state is in some doubt; see the notes after the results.", "values": {"filled_shells": {"Gd 5d": {"electrons_per_atom": 0.9, "centre_eV": -2.34, "lower_mark_eV": -2.9, "upper_mark_eV": -1.2}, "Gd 4f": {"electrons_per_atom": 7.0, "centre_eV": -0.5, "lower_mark_eV": -1.5, "upper_mark_eV": -0.1}, "Y 4d": {"electrons_per_atom": 0.9, "centre_eV": -2.34, "lower_mark_eV": -2.9, "upper_mark_eV": -1.2}, "F 2p": {"electrons_per_atom": 5.6, "centre_eV": -1.52, "lower_mark_eV": -2.7, "upper_mark_eV": -0.5}}, "shares_within_0.3_eV_of_the_valence_band_top_percent": {"Gd 4f": 60, "F 2p": 39, "the rest": 1}, "shares_within_0.3_eV_of_the_conduction_band_bottom_percent": {"Gd 4f": 98, "F 2p": 1}, "shares_of_the_highest_filled_state_percent": {"Gd 4f": 54, "F 2p": 45, "the rest": 1}, "shares_of_the_lowest_empty_state_percent": {"Gd 4f": 99, "F 2p": 1}, "other_spins_edge_below_the_valence_band_top_eV": 0.37, "other_spins_edge_above_the_conduction_band_bottom_eV": 1.78, "top_and_bottom_have_opposite_spins": true}, "structure": {"cell": {"a": 5.183, "c": 10.843}, "sites": [["Li", "2a", 0, 0, 0], ["Li", "2c", 0, 0.5, 0.25], ["Gd", "2b", 0, 0, 0.5], ["Y", "2d", 0, 0.5, 0.75], ["F", "8g", 0.1587, 0.2795, 0.9179], ["F", "8g", 0.1653, 0.7795, 0.3292]], "relaxed_in": "r²SCAN", "starting_structure": "a calculated one from the Alexandria database"}, "ground_state": {"method": "r²SCAN", "program": "our DFT code", "energy_above_hull_meV_per_atom": 2, "magnetic_order": "ferromagnetic", "kind_of_order_is_decided_in_this_method": false}, "notes_on_the_results": {"notes": ["The remaining notes are on the crystal's structure and ground state.", "The magnetic order is undecided, since the lowest states are too close to rank with confidence."]}, "run_times": {"this_property": ["Our DFT code, r²SCAN single point with density of states (12 atoms, 6×6×6 k-mesh, 12×12×12 k-mesh for the density of states, spin-polarised): 24 s on 16 vCPUs (AMD EPYC)."]}}